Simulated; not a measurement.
{"formula": "La3Mg2Co2", "space_group": "C2/m", "property": "Bader charges", "method": {"name": "r²SCAN, with Bader's analysis of the density", "program": "our DFT code", "known_error": "In our tests on over 100 crystals, our DFT code's and VASP's mean charges of an element differed by 0.01 e in the median, and by about 0.3 e at most, in perchlorates, where our DFT code's match a calculation with all the electrons."}, "notes": ["Sites are numbered by element in the order of the structure's list, and are given only where an element's atoms differ by 0.05 e or more.", "A Bader charge is not an oxidation state: in a salt it's usually smaller, and in an alloy it also counts how the atoms share the space.", "Our own script averages the atoms' charges, and gives any maximum of the density on a bond between two like atoms of a non-metal or metalloid to those atoms.", "Electrons between the atoms, as in an electride, count as an atom's unless the density has a maximum there.", "The remaining notes are on the crystal's structure and ground state.", "r²SCAN puts the magnetic metals Cr, Fe and Co too low in energy beside many of their compounds, so one that has been made can seem unstable, most of all where that element is among its competing phases.", "r²SCAN can give a metal moments that are too large, or that the real one lacks, and can choose the wrong order."], "caution": "The crystal's structure or ground state is in some doubt; see the notes after the results.", "values": {"mean_charges_e": {"La": 0.92, "Mg": -0.14, "Co": -1.24}, "charges_of_unlike_sites_e": {"La1": 1.1, "La2": 0.83}, "mean_basin_volumes_Å3": {"La": 30.0, "Mg": 26.0, "Co": 23.7}}, "structure": {"cell": {"a": 12.22, "b": 3.859, "c": 8.723, "beta": 112.98}, "sites": [["La", "2a", 0, 0, 0], ["La", "4i", 0.2112, 0, 0.6882], ["Mg", "4i", 0.481, 0, 0.6624], ["Co", "4i", 0.2978, 0, 0.0437]], "relaxed_in": "r²SCAN", "starting_structure": "a calculated one from the Alexandria database"}, "ground_state": {"method": "r²SCAN", "program": "our DFT code", "energy_above_hull_meV_per_atom": 118, "magnetic_order": "antiferromagnetic"}, "notes_on_the_results": {"notes": ["The remaining notes are on the crystal's structure and ground state.", "The crystal's relaxation moved far from the starting structure.", "The crystal's relaxation began in space group P-1 with 7 atoms in the primitive cell, and ended within 0.03 Å of the higher symmetry of space group C2/m."]}, "run_times": {"this_property": ["Our DFT code, r²SCAN single point with Bader charges (14 atoms, 280 k-points, spin-polarised): 2.0 min on 16 vCPUs (AMD EPYC)."]}}